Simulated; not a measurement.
{"material": "amorphous Hf₆₉Sr₂₀Zr₁₁ oxynitride with 17% N", "family": "amorphous high-κ oxides", "design": {"base": "Hf", "second": "Zr", "second_percent": 11, "third": "Sr", "third_percent": 20, "fourth": null, "fourth_percent": 0, "nitrogen": 17}, "nominal_atomic_percent": {"Hf": 25.95, "N": 10.61, "O": 51.79, "Sr": 7.52, "Zr": 4.14}, "method": "One cell of this glass, which learned potentials quenched from the melt and DFT then relaxed. One cell's values scatter about the glass's. Springs kept the hot anions from pairing. So fast a quench leaves more disorder than a real glass has, and the composition may really crystallise or unmix. VASP then calculated the cells in r²SCAN+rVV10 at one k-point, without spin. A cell counts as relaxed if no force is over 0.15 eV/Å. A learned potential proposes how the ions follow a strain or a field, and directions in which it slides are pinned. That can leave one cell's modulus a fifth too high. The moduli are Voigt's averages, an upper bound. Neighbours are counted within 1.32 times the cation's usual distance to its three nearest anions, and their means are over the cations. The mean bond length averages each kind of bond's median. The formation energy is from the elements' crystals and molecules, whose runs had their own cutoff and k-meshes, with no correction. The electrons' responses are plain r²SCAN's. The spectrum is of independent electrons on a finer mesh, with the empty bands raised by HSE06's shift. Tauc's line is fitted where α is 30,000 to 200,000 per cm, and no gap is given where it ends well below the cells' lowest transitions. The index is at 633 nm, from ε∞ in a finite field, with that spectrum's dispersion.", "check_against_measurements": {"summary": "Against measurements on dense films and bulk glasses of oxides and oxynitrides, this method's mean error, and its root-mean-square error in a change, were: density 1% low and 5% (45 cases); Young's modulus 18% low and 21% (29 cases); index 1% high and 3% (34 cases); dielectric constant κ 3% low and 37% (76 cases); Tauc gap 13% low and 23% (31 cases, and 1 with no value). Over amorphous materials of all sorts, they were 1% high and 2% for 50 bond lengths, and 1% high and 13% for 53 coordination numbers. No formation energy or thermal conductivity was compared.", "properties": {"density": {"bar": "met", "least_change_taken_as_resolved": "12%"}, "Young's modulus": {"bar": "missed, with an error in a change of 21% (23% among films), against a bar of 11% and 64% for predicting no change", "least_change_taken_as_resolved": "26%"}, "refractive index": {"bar": "missed, with an error in a change of 4.1% among films, against a bar of 3.5% and 19% for predicting no change", "least_change_taken_as_resolved": "7%"}, "dielectric constant κ": {"bar": "missed, with an error in a change of 37% (45% among films), against a bar of 15% and 90% for predicting no change", "least_change_taken_as_resolved": "57%"}, "Tauc gap": {"bar": "missed, with an error in a change of 23%, against a bar of 9% and 39% for predicting no change", "least_change_taken_as_resolved": "26%"}, "mean bond length": {"bar": "missed, with an error in a change of 2.7% among films, against a bar of 2% and 22% for predicting no change", "least_change_taken_as_resolved": "4%"}, "mean coordination number": {"bar": "missed, with an error in a change of 13% (15% among films), against a bar of 10% and 69% for predicting no change", "least_change_taken_as_resolved": "17%"}}}, "atoms_in_the_cell": {"Hf": 26, "N": 10, "O": 52, "Sr": 7, "Zr": 4}, "density_g_per_cm3": 8.233, "youngs_modulus_gpa": 112.979, "mean_coordination": 6.216, "mean_bond_length_angstrom": 2.229, "formation_energy_ev_per_atom": -3.322, "bulk_modulus_gpa": 111.605, "shear_modulus_gpa": 42.432, "failures": [], "structure_from_the_learned_potential": {"cubic_cell_side_angstrom": 11.028, "positions_angstrom": {"Hf": [[10.967, 3.039, 0.696], [5.285, 3.356, 9.879], [2.862, 2.177, 0.58], [10.838, 6.051, 6.678], [3.252, 5.794, 7.418], [2.475, 2.21, 3.762], [5.431, 0.636, 1.808], [0.086, 4.745, 3.575], [9.359, 8.062, 8.761], [5.455, 3.673, 3.128], [6.751, 5.665, 8.276], [7.348, 9.466, 10.798], [5.244, 6.676, 4.537], [2.407, 10.167, 1.264], [10.674, 2.229, 6.103], [1.851, 2.734, 8.794], [1.865, 10.758, 6.32], [9.548, 3.817, 8.782], [10.733, 0.042, 2.64], [7.829, 4.629, 5.321], [8.073, 1.73, 0.657], [2.899, 5.182, 1.558], [4.153, 10.962, 9.288], [7.624, 1.396, 4.4], [2.072, 8.565, 8.595], [0.626, 6.026, 9.961]], "N": [[1.241, 1.699, 10.619], [1.397, 6.539, 7.972], [3.219, 10.085, 7.712], [2.411, 9.24, 4.911], [3.757, 1.983, 9.197], [3.281, 0.913, 5.167], [0.347, 4.002, 9.773], [1.765, 0.672, 2.515], [9.918, 1.386, 1.396], [1.702, 3.493, 1.876]], "O": [[4.938, 4.779, 8.153], [7.768, 0.466, 6.144], [7.346, 7.496, 8.895], [7.184, 10.77, 1.314], [6.578, 5.02, 10.162], [0.817, 3.138, 4.62], [0.943, 6.233, 5.077], [3.908, 0.381, 0.405], [5.972, 0.248, 3.81], [2.325, 6.342, 0.036], [0.37, 10.177, 0.812], [3.809, 3.881, 4.197], [3.935, 7.392, 8.521], [9.997, 8.965, 2.717], [5.69, 0.197, 7.933], [2.612, 3.918, 7.353], [8.922, 0.077, 3.721], [8.896, 3.306, 10.691], [9.917, 4.212, 2.139], [8.575, 9.837, 8.199], [1.741, 8.466, 2.121], [5.951, 2.031, 0.216], [1.102, 1.453, 7.454], [6.662, 2.642, 8.527], [9.231, 8.84, 10.74], [3.47, 3.963, 10.849], [5.56, 9.54, 9.94], [8.133, 4.572, 7.346], [4.198, 2.128, 2.416], [3.604, 6.589, 5.622], [5.623, 8.598, 4.771], [7.024, 2.289, 2.478], [4.258, 9.955, 2.361], [9.0, 2.834, 5.066], [6.422, 6.149, 6.196], [10.355, 6.379, 0.488], [1.254, 6.035, 2.605], [3.86, 6.785, 2.997], [10.758, 4.055, 7.049], [9.497, 1.93, 7.927], [9.606, 7.606, 6.775], [8.126, 0.472, 10.108], [6.691, 5.403, 3.681], [6.9, 7.988, 1.024], [4.953, 4.86, 1.658], [0.561, 9.605, 7.53], [9.553, 5.467, 4.775], [2.758, 9.412, 10.337], [0.166, 0.479, 5.131], [9.756, 5.959, 8.832], [0.336, 8.165, 9.792], [6.43, 3.112, 5.0]], "Sr": [[4.638, 7.472, 10.946], [4.64, 2.503, 6.679], [9.628, 9.808, 5.885], [8.043, 5.578, 1.029], [10.649, 11.022, 9.676], [7.519, 9.138, 3.102], [5.705, 8.835, 7.429]], "Zr": [[10.884, 8.209, 1.105], [2.171, 7.439, 3.964], [4.131, 10.213, 4.373], [7.563, 0.871, 8.125]]}}, "structure_relaxed_by_dft": {"cubic_cell_side_angstrom": 10.996, "positions_angstrom": {"Hf": [[10.902, 3.028, 0.709], [5.301, 3.405, 9.857], [2.888, 2.226, 0.567], [10.782, 5.981, 6.627], [3.247, 5.779, 7.38], [2.486, 2.235, 3.769], [5.415, 0.631, 1.793], [0.14, 4.729, 3.521], [9.371, 8.02, 8.761], [5.459, 3.664, 3.096], [6.752, 5.712, 8.234], [7.341, 9.408, 10.696], [5.242, 6.645, 4.5], [2.389, 10.201, 1.239], [10.642, 2.216, 6.076], [1.813, 2.74, 8.746], [1.846, 10.719, 6.298], [9.451, 3.784, 8.767], [10.711, 0.005, 2.68], [7.807, 4.599, 5.288], [8.047, 1.688, 0.676], [2.899, 5.228, 1.544], [4.115, 10.962, 9.26], [7.599, 1.369, 4.383], [2.055, 8.525, 8.558], [0.602, 5.979, 9.917]], "N": [[1.253, 1.691, 10.612], [1.384, 6.492, 7.937], [3.214, 10.038, 7.67], [2.383, 9.227, 4.874], [3.744, 2.039, 9.201], [3.28, 0.922, 5.163], [0.308, 3.957, 9.753], [1.757, 0.716, 2.52], [9.889, 1.353, 1.423], [1.685, 3.576, 1.924]], "O": [[4.941, 4.8, 8.172], [7.712, 0.426, 6.119], [7.315, 7.525, 8.91], [7.144, 10.714, 1.277], [6.703, 4.975, 10.082], [0.828, 3.134, 4.636], [0.996, 6.133, 5.059], [3.895, 0.419, 0.394], [5.946, 0.247, 3.793], [2.255, 6.401, 0.051], [0.359, 10.094, 0.879], [3.828, 3.921, 4.181], [3.915, 7.371, 8.505], [10.036, 8.822, 2.792], [5.638, 0.244, 7.904], [2.632, 3.893, 7.314], [8.871, 0.023, 3.689], [8.89, 3.251, 10.692], [9.859, 4.181, 2.165], [8.528, 9.79, 8.198], [1.863, 8.481, 2.119], [5.928, 2.054, 0.223], [1.097, 1.432, 7.413], [6.673, 2.639, 8.521], [9.219, 8.785, 10.737], [3.437, 4.04, 10.809], [5.52, 9.549, 9.887], [8.123, 4.579, 7.3], [4.179, 2.137, 2.408], [3.607, 6.616, 5.604], [5.606, 8.57, 4.736], [7.001, 2.257, 2.472], [4.243, 9.933, 2.321], [8.965, 2.795, 5.054], [6.394, 6.114, 6.155], [10.287, 6.325, 0.46], [1.135, 6.166, 2.527], [3.834, 6.717, 2.971], [10.745, 4.004, 7.084], [9.452, 1.902, 7.901], [9.575, 7.553, 6.764], [8.1, 0.44, 10.081], [6.712, 5.397, 3.637], [6.828, 7.961, 0.988], [4.981, 4.851, 1.602], [0.539, 9.56, 7.504], [9.573, 5.394, 4.791], [2.724, 9.439, 10.277], [0.128, 0.459, 5.081], [9.711, 5.926, 8.802], [0.335, 8.122, 9.76], [6.408, 3.098, 4.965]], "Sr": [[4.554, 7.569, 10.972], [4.655, 2.483, 6.684], [9.559, 9.743, 5.868], [7.983, 5.596, 1.054], [10.614, 10.94, 9.71], [7.508, 9.081, 3.041], [5.657, 8.849, 7.381]], "Zr": [[10.979, 8.068, 1.199], [2.164, 7.415, 3.968], [4.114, 10.193, 4.337], [7.547, 0.849, 8.105]]}}, "run_times": ["melt and quench on the learned potential PET-MAD-S 1.6 (with VASP's single points, to correct its pressure), 6 runs (96 to 103 atoms): 7,170 to 8,631 s each on 4 vCPUs (AMD EPYC).", "r²SCAN+rVV10 relaxation in VASP, 6 runs (96 to 103 atoms): 389 to 808 s each on 16 vCPUs (AMD EPYC, Intel Xeon).", "r²SCAN response to a field in VASP, 4 runs (96 to 103 atoms): 1,351 to 2,582 s each on 16 vCPUs (AMD EPYC, Intel Xeon).", "r²SCAN+rVV10 force constants in VASP, 4 runs (96 to 103 atoms): 780 to 917 s each on 16 vCPUs (AMD EPYC).", "r²SCAN+rVV10 elastic constants in VASP, 6 runs (96 to 103 atoms): 851 to 1,833 s each on 16 vCPUs (AMD EPYC, Intel Xeon).", "HSE06 levels in VASP, 4 runs (96 to 103 atoms): 229 to 332 s each on 16 vCPUs (AMD EPYC, Intel Xeon).", "r²SCAN optical spectrum in VASP, 4 runs (96 to 103 atoms): 639 to 1,279 s each on 16 vCPUs (AMD EPYC, Intel Xeon)."]}